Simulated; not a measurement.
{"formula": "FeP3O9", "space_group": "Cc", "property": "orbital make-up of the electronic states", "method": {"name": "r²SCAN+U (U = 2.5 eV on Fe), with Löwdin's projections of the states", "program": "our DFT code", "known_error": "In our tests on eleven compounds of Cr to Ni, VASP's U, which acts on other orbitals than our DFT code's, gave the d states 1 to 9 points more of the valence edge, in one made the lowest empty state another band's, and moved the d states' centre up by up to 0.4 eV and the anion's p down by up to 0.6 in the five where those were compared, while another choice of orbitals often changes a share by 10 to 60% of itself."}, "notes": ["Our DFT code projects the states on free atoms' orbitals, made orthogonal by Löwdin's method, and our own script averages over energy, so counts and shares are approximate.", "A shell's centre is the mean energy of the middle 80% of its filled states, over all its element's atoms, and its marks are the means around their 10% and 90% points. Its count includes its share of the bonds, so a formally empty shell has one too.", "Energies are from the valence-band top, and states are counted down to −12 eV. A shell may have gaps between its marks, so its centre is a mean and needn't be a level. Weight in a distant band can pull a mark far out, and the centre too.", "The U lowers the filled states of the shell that it acts on and raises the empty ones, so these figures depend on its size.", "The shares of the highest filled and the lowest empty state are means over any states that are degenerate with them. Those within 0.3 eV can differ, since a flatter band nearby can outweigh that state.", "The rest of the states lies in shells that aren't named, such as most elements' outer s, or in no orbital, as between the atoms. Most metals' empty p shells aren't projected on, so their neighbours' counts and shares take in part of that weight.", "The remaining notes are on the crystal's structure and ground state.", "In our tests on oxides, the gap in r²SCAN with a U missed measured ones by 0.5 eV on average, and was about as often too wide as too narrow.", "r²SCAN+U can choose the wrong magnetic order, or give one to a crystal that really has none."], "caution": "Some of these results are doubtful; see the notes after them.", "structure": {"cell": {"a": 13.205, "b": 19.171, "c": 9.456, "beta": 126.96}, "sites": [["Fe", "4a", 0, 0.0786, 0], ["Fe", "4a", 0.0022, 0.4108, 0.0027], ["Fe", "4a", 0.4811, 0.2564, 0.9662], ["P", "4a", 0.1295, 0.1949, 0.3043], ["P", "4a", 0.131, 0.1365, 0.8134], ["P", "4a", 0.1442, 0.4728, 0.8358], ["P", "4a", 0.2245, 0.3552, 0.708], ["P", "4a", 0.2522, 0.3136, 0.256], ["P", "4a", 0.266, 0.0206, 0.7769], ["P", "4a", 0.3479, 0.1379, 0.6556], ["P", "4a", 0.352, 0.1989, 0.1529], ["P", "4a", 0.3627, 0.469, 0.6765], ["O", "4a", 0.0184, 0.2132, 0.3006], ["O", "4a", 0.0314, 0.1084, 0.8261], ["O", "4a", 0.0477, 0.4644, 0.8683], ["O", "4a", 0.0883, 0.1688, 0.6427], ["O", "4a", 0.1004, 0.1622, 0.1405], ["O", "4a", 0.1265, 0.4691, 0.2187], ["O", "4a", 0.1294, 0.3073, 0.565], ["O", "4a", 0.1329, 0.3365, 0.0843], ["O", "4a", 0.1511, 0.0141, 0.1232], ["O", "4a", 0.1523, 0.401, 0.761], ["O", "4a", 0.2168, 0.1435, 0.4647], ["O", "4a", 0.2163, 0.1912, 0.9675], ["O", "4a", 0.2209, 0.26, 0.3548], ["O", "4a", 0.232, 0.0772, 0.8652], ["O", "4a", 0.2622, 0.4079, 0.6158], ["O", "4a", 0.2813, 0.4763, 0.021], ["O", "4a", 0.3329, 0.0625, 0.709], ["O", "4a", 0.3348, 0.2712, 0.2159], ["O", "4a", 0.3383, 0.3672, 0.3875], ["O", "4a", 0.3399, 0.3254, 0.8723], ["O", "4a", 0.3546, 0.1903, 0.7773], ["O", "4a", 0.3654, 0.0225, 0.4297], ["O", "4a", 0.3743, 0.1428, 0.2775], ["O", "4a", 0.3958, 0.5013, 0.3451], ["O", "4a", 0.4514, 0.21, 0.1268], ["O", "4a", 0.4544, 0.1377, 0.6417], ["O", "4a", 0.4718, 0.4462, 0.6792]], "relaxed_in": "r²SCAN+U (U = 2.5 eV on Fe)", "starting_structure": "a measured one from the Crystallography Open Database"}, "values": {"filled_shells": {"Fe 3d": {"electrons_per_atom": 5.5, "centre_eV": -5.63, "lower_mark_eV": -7.5, "upper_mark_eV": -1.8}, "P 3p": {"electrons_per_atom": 1.1, "centre_eV": -5.93, "lower_mark_eV": -10.3, "upper_mark_eV": -1.9}, "O 2p": {"electrons_per_atom": 5.1, "centre_eV": -3.05, "lower_mark_eV": -7.6, "upper_mark_eV": -0.6}}, "shares_within_0.3_eV_of_the_valence_band_top_percent": {"O 2p": 92, "Fe 3d": 5, "P 3p": 1, "the rest": 2}, "shares_within_0.3_eV_of_the_conduction_band_bottom_percent": {"Fe 3d": 91, "O 2p": 7, "P 3p": 1, "the rest": 1}, "shares_of_the_highest_filled_state_percent": {"O 2p": 91, "Fe 3d": 6, "the rest": 2}, "shares_of_the_lowest_empty_state_percent": {"Fe 3d": 91, "O 2p": 7, "P 3p": 1, "the rest": 1}}, "ground_state": {"method": "r²SCAN+U", "program": "our DFT code", "energy_above_hull_meV_per_atom": 0, "magnetic_order": "antiferromagnetic"}, "notes_on_the_results": {"notes": ["What a shell has below the lowest energy that is counted, as in the 2s bands of N, O and F, is left out, so its count can be short. That limit may run through a band here, so the marks and centres of P 3p may depend on it."]}, "run_times": {"this_property": ["Our DFT code, r²SCAN+U single point with density of states (78 atoms, 3×3×3 k-mesh, 7×7×7 k-mesh for the density of states, spin-polarised): 57 min on 16 vCPUs (AMD EPYC)."]}}